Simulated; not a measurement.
{"formula": "BaNi2Ir", "space_group": "R3m", "property": "optical response and colour of a metal", "method": {"name": "r²SCAN", "program": "dft", "known_error": "In our tests on 21 metals, its reflectance near 633 nm missed the measured one by 4 percentage points in the median, but by 19 to 28 in copper, TiN and AuAl₂, and in an earlier test by 38 in VN."}, "notes": ["The spectrum is that of independent particles, without local fields or spin–orbit coupling. The free electrons' damping isn't calculated, but taken as 0.1 eV. The transitions between bands are smeared by 0.1 eV, and their lifetimes, which would smooth peaks and dips, are left out.", "These are the figures of the magnetic order that is given, and can change much with that order. The plasma energy and colour can be far off if the moments are false.", "The lowest plasmon is taken as the first energy at which ε₁ rises through zero with an ε₂ under 2, or under 5 if that zero is sharp. The strongest peak of energy loss can lie far higher. Over 8 eV ε₁ often grazes zero, so the plasmon can be many eV wide, and another zero could have counted. Its energy hasn't been tested against measurement."], "caution": "The crystal's structure or ground state is in some doubt; see the notes after the results.", "values": {"unscreened_plasma_energy_of_free_electrons_eV": 2.48, "least_unscreened_plasma_energy_over_polarisations_eV": 1.07, "polarisation_of_plasmon_and_onset": "across c", "lowest_plasmon_eV": 8.83, "interband_onset_eV": null, "reflectance_percent": {"450 nm": 53, "550 nm": 57, "633 nm": 60, "650 nm": 60}, "permittivity_at_633_nm": {"ε1": -3.7, "ε2": 16}, "interband_ε2": {"0.5 eV": 64, "0.75 eV": 47, "1 eV": 41, "1.25 eV": 38, "1.5 eV": 28, "2 eV": 15, "3 eV": 11, "5 eV": 5.8}, "plasmonic_quality_−ε1/ε2_at_633_nm": 0.24, "colour_CIELAB": {"L*": 80, "a*": 1, "b*": 4, "C*": 4}, "sunlight_absorbed_by_an_opaque_piece_percent": 42, "daylight_through_a_10_nm_film_percent": 26, "width_of_hyperbolic_range_eV": 0.0, "absorption_of_a_small_sphere_in_water_um2_per_um3": {"400 to 700 nm": 16, "700 to 1350 nm": 2.7}, "mean_interband_ε2_from_800_to_2500_nm": 43}, "structure": {"cell": {"a": 4.203, "c": 16.512}, "sites": [["Ba", "3a", 0, 0, 0], ["Ni", "3a", 0, 0, 0.1759], ["Ni", "3a", 0, 0, 0.4957], ["Ir", "3a", 0, 0, 0.8192]], "relaxed_in": "r²SCAN", "starting_structure": "a calculated one from the Alexandria database"}, "ground_state": {"method": "r²SCAN", "program": "dft", "energy_above_hull_meV_per_atom": 43, "magnetic_order": "ferromagnetic", "kind_of_order_is_decided_in_this_method": false}, "notes_on_the_results": {"notes": ["A reflectance is a flat surface's at normal incidence, and the colour is that of its mirror reflection in daylight. They and ε are means over polarisations. The film is free-standing, and the sunlight is AM1.5G. The sphere is far smaller than the wavelength, and a value for a range is a mean over photon energy.", "The crystal is so anisotropic that the film is calculated from the whole tensor of ε, and not from its mean. The film's value is the daylight that passes through flat grains which are much wider than the wavelength, averaged over all their orientations, for unpolarised light that falls face on. A single crystal 10 nm thick would pass 23 to 29%, depending on its orientation. A film whose grains are far smaller than its thickness would pass 27%, by Bruggeman's effective medium. We haven't tested either model of the grains against a measured film, and grains of a size between them can give a value outside both.", "The free electrons' plasma energy is 2.48 eV (2.9 across c and 1.1 along c). The plasmon is given for light polarised across c, where the crystal conducts best. That polarisation's ε₁ first rises through zero at 0.25 eV, but with an ε₂ of 113 that is too damped to count as a plasmon. The lowest zero that is sharp, or has little loss, is the plasmon at 8.83 eV.", "Up to 8 eV, the mean ε₂ of the transitions between bands has a local peak of 64 at 0.5 eV. For light polarised across c, the ε₂ of the transitions between bands is already over 1 at 0.3 eV, the lowest energy that is looked at, so no onset is given. A clear window, in which it stays under 1 just above the plasmon, is looked for only where the plasmon lies under 5 eV.", "At 633 nm, by axis, ε is −13 + 18i across c and 15 + 11i along c. Depending on the polarisation, it reflects 69% across c and 41% along c, a contrast of 27 points by the unrounded values.", "The absorption of a small sphere of it in water has no strong, clear peak between 0.5 and 5 eV, but rises to 108 μm² per μm³ by 5 eV. The sphere's plasmon needs ε₁ near −3.5 and a small ε₂.", "From 1.07 eV to 4.30 eV, ε₁ is negative for one polarisation and positive for another, and that is the widest of several such stretches. But to count as hyperbolic it has to be larger in size than ε₂ in both, and no such range is 0.05 eV wide. Within that stretch it comes nearest at 1.68 eV, where ε is −20 + 25i across c and 17 + 9.0i along c.", "The remaining notes are on the crystal's structure and ground state.", "Another structure of this formula, one from Alexandria in space group R-3m, lies 17 meV per atom below the crystal.", "The magnetic order is undecided, since the lowest states are too close to rank with confidence. DFT often gives a metal weak moments that the real one lacks, so this one's may not be real."]}, "run_times": {"this_property": ["r²SCAN single point with independent-particle optics (4 atoms, 2,704 k-points, 1,352-point k-mesh for the optics, 78 bands, k·p interpolation between the k-points, spin-polarised): 56 s on 16 vCPUs (AMD EPYC)."]}}